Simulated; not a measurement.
{"formula": "AgGa3", "space_group": "Pmm2", "property": "plasma frequency and Fermi velocity", "method": {"name": "r²SCAN", "program": "The DFT code and BoltzTraP2 26.3.1", "known_error": "In our tests on 28 metals, its plasma frequencies missed the measured ones by 13% in the median and were mostly too high, most of all in the magnets Fe and FeSn, at 1.7 and 2.6 times the measured."}, "notes": ["BoltzTraP2 interpolated the bands from 1188 irreducible k-points. The sums over the Fermi surface are at 300 K, without spin–orbit coupling. The plasma frequency is Drude's, unscreened. All electrons are taken to have one mean free path λ, which isn't calculated. Correlations that make electrons heavier are left out."], "structure": {"cell": {"a": 2.914, "b": 2.964, "c": 8.279}, "sites": [["Ag", "1a", 0, 0, 0], ["Ga", "1b", 0, 0.5, 0.2733], ["Ga", "1c", 0.5, 0, 0.5043], ["Ga", "1d", 0.5, 0.5, 0.7741]], "relaxed_in": "r²SCAN", "starting_structure": "a calculated one from the Alexandria database"}, "values": {"plasma_frequency_eV": 7.99, "rms_fermi_velocity_1e5_m_per_s": 12.5, "resistivity_times_mean_free_path_1e-16_ohm_m2": 10.3, "lowest_plasma_frequency_eV": 6.02, "highest_plasma_frequency_eV": 9.58, "resistivity_times_mean_free_path_along_best_axis_1e-16_ohm_m2": 7.47, "resistivity_times_mean_free_path_along_worst_axis_1e-16_ohm_m2": 16.8}, "ground_state": {"method": "r²SCAN", "program": "dft", "energy_above_hull_meV_per_atom": 79, "magnetic_order": "none"}, "notes_on_the_results": {"notes": ["The plasma frequency is 9.58 eV along b, 7.98 along a and 6.02 along c, with a root mean square of 7.99. On their own k-mesh, these sums have 0.28 states per eV and atom at the Fermi level.", "The resistivity times λ is 7.47 × 10⁻¹⁶ Ω m² along b, 10.1 along a and 16.8 along c, with a harmonic mean of 10.3."]}, "run_times": {"this_property": ["r²SCAN single point with band energies, 4 runs (4 atoms, 616 k-points): from 14 s (bands at 320 k-points) to 18 s (bands at 477 k-points) on 4 vCPUs (AMD EPYC), summing to 64 s.", "r²SCAN single point with band energies (4 atoms, 616 k-points, bands at 1,188 k-points): 10 s on 16 vCPUs (AMD EPYC).", "BoltzTraP2, band interpolation and Boltzmann transport, 3 runs (4 atoms, 4 bands): from 7 s (477 irreducible k-points) to 14 s (1,188 irreducible k-points) on 4 vCPUs (AMD EPYC), summing to 29 s.", "Together these used 8.9 vCPU-minutes."]}}